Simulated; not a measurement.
{"formula": "Cs2KAsBr6", "space_group": "Fm-3m", "property": "spin–orbit splittings at the band edges", "method": {"name": "r²SCAN with spin–orbit coupling", "program": "dft", "known_error": "In our tests on 11 semiconductors with no atom heavier than tellurium, r²SCAN's split-off energies were typically 5% under the measured ones (in Carrier and Wei, arXiv:cond-mat/0403409), while its gaps are usually too narrow, and its spin splittings have had only one test against measurement (Sakano et al., arXiv:1205.3005)."}, "notes": ["The bands, and so the gap, were made self-consistent with spin–orbit coupling, with no atom moved.", "The crystal has an inversion, which with time reversal keeps every level twofold, so no band's spins are split.", "The remaining notes are on the crystal's structure and ground state.", "The gap of a halide in r²SCAN+rVV10 is typically 25 to 35% too narrow, by our tests."], "values": {"r²SCAN_gap_without_the_coupling_eV": 3.18, "r²SCAN_gap_with_the_coupling_eV": 3.11, "valence_top_at": "L", "conduction_bottom_at": "L", "valence_spin_splitting_meV": 0, "valence_spin_splitting_coefficient_α_eV_Å": 0, "conduction_spin_splitting_meV": 0, "conduction_spin_splitting_coefficient_α_eV_Å": 0}, "structure": {"cell": {"a": 11.369}, "sites": [["Cs", "8c", 0.25, 0.25, 0.25], ["K", "4a", 0, 0, 0], ["As", "4b", 0.5, 0.5, 0.5], ["Br", "24e", 0.2683, 0, 0]], "relaxed_in": "r²SCAN+rVV10", "starting_structure": "a calculated one from the Materials Project"}, "ground_state": {"method": "r²SCAN+rVV10", "program": "dft", "energy_above_hull_meV_per_atom": 49, "magnetic_order": "none"}, "notes_on_the_results": {"notes": ["Without the coupling, neither edge is a threefold level that lies clear of the other bands, so no split-off energy is given."]}, "run_times": {"this_property": ["r²SCAN single point, 2 runs (10 atoms): 8 s (3×3×3 k-mesh) and 9 s (5×5×5 k-mesh) on 4 vCPUs (Intel Xeon).", "r²SCAN single point with band energies, 3 runs (10 atoms, 3×3×3 k-mesh): from 9 s to 15 s (both of those: bands at 22 k-points) on 4 vCPUs (Intel Xeon), summing to 36 s.", "r²SCAN+SOC single point with band energies (10 atoms, 3×3×3 k-mesh, with a search for the band edges over many further k-points): 7 s on 16 vCPUs (Intel Xeon).", "Together these used 5.4 vCPU-minutes."]}}